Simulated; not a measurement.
{"formula": "Ti13Nb3", "space_group": "Amm2", "property": "electric field gradients and quadrupole couplings", "method": {"name": "r²SCAN", "program": "dft", "known_error": "In our tests on 74 crystals, none a known magnet or with a U, 83 quadrupole couplings lay typically 10% from the measured ones, but small ones can be far off, and in four salts with nearly degenerate d orbitals Fe's Mössbauer splittings were mostly 1.6 to 3 times too large."}, "notes": ["The gradients are for atoms at rest. Vzz is the tensor's principal value of largest size. A coupling is the size of eQVzz/h, for the isotope's tabulated quadrupole moment Q (Stone, IAEA, INDC(NDS)-0833, 2021). A site's number counts its element's sites in the structure's order.", "The remaining notes are on the crystal's structure and ground state.", "r²SCAN can give a metal moments that are too large, or that the real one lacks, and can choose the wrong order."], "caution": "Some of these results are doubtful; see the notes after them.", "structure": {"cell": {"a": 6.601, "b": 9.208, "c": 9.301}, "sites": [["Ti", "2a", 0, 0, -0.001], ["Ti", "2a", 0, 0, 0.4921], ["Ti", "2b", 0.5, 0, 0], ["Ti", "4c", 0.2545, 0, 0.7429], ["Ti", "4d", 0, 0.2522, 0.7274], ["Ti", "4e", 0.5, 0.2546, 0.7274], ["Ti", "8f", 0.2515, 0.2483, 0.9768], ["Nb", "2b", 0.5, 0, 0.4876], ["Nb", "4c", 0.2506, 0, 0.246]], "relaxed_in": "r²SCAN", "starting_structure": "a calculated one from the Alexandria database"}, "values": {"sites": {"Ti1": {"Vzz_1e21_V_per_m2": 1.01, "asymmetry": 0.85, "isotope": "49Ti", "quadrupole_coupling_size_MHz": 6.05, "highest_NQR_line_MHz": 1.2}, "Ti2": {"Vzz_1e21_V_per_m2": -1.25, "asymmetry": 0.66, "isotope": "49Ti", "quadrupole_coupling_size_MHz": 7.46, "highest_NQR_line_MHz": 1.52}, "Ti3": {"Vzz_1e21_V_per_m2": 1.03, "asymmetry": 0.78, "isotope": "49Ti", "quadrupole_coupling_size_MHz": 6.14, "highest_NQR_line_MHz": 1.23}, "Ti4": {"Vzz_1e21_V_per_m2": -1.19, "asymmetry": 0.33, "isotope": "49Ti", "quadrupole_coupling_size_MHz": 7.12, "highest_NQR_line_MHz": 1.51}, "Ti5": {"Vzz_1e21_V_per_m2": -0.7, "asymmetry": 0.44, "isotope": "49Ti", "quadrupole_coupling_size_MHz": 4.18, "highest_NQR_line_MHz": 0.878}, "Ti6": {"Vzz_1e21_V_per_m2": -0.72, "asymmetry": 0.22, "isotope": "49Ti", "quadrupole_coupling_size_MHz": 4.28, "highest_NQR_line_MHz": 0.914}, "Ti7": {"Vzz_1e21_V_per_m2": -0.84, "asymmetry": 0.44, "isotope": "49Ti", "quadrupole_coupling_size_MHz": 5.03, "highest_NQR_line_MHz": 1.06}, "Nb1": {"Vzz_1e21_V_per_m2": -1.74, "asymmetry": 0.26, "Vzz_axis": "at 57° to its shortest bond (to Nb)", "isotope": "93Nb", "quadrupole_coupling_size_MHz": 13.4, "highest_NQR_line_MHz": 2.23}, "Nb2": {"Vzz_1e21_V_per_m2": -2.08, "asymmetry": 0.63, "isotope": "93Nb", "quadrupole_coupling_size_MHz": 16.1, "highest_NQR_line_MHz": 2.6}}}, "ground_state": {"method": "r²SCAN", "program": "dft", "energy_above_hull_meV_per_atom": 65, "magnetic_order": "ferrimagnetic", "kind_of_order_is_decided_in_this_method": false}, "notes_on_the_results": {"notes": ["By Löwdin's projections, Nb1's d orbitals hold 4.63 electrons, and dxy + dx²−y² − (dxz + dyz)/2 − dz² is +0.01, with z along the axis of Vzz; Nb2's d orbitals hold 4.64 electrons, and dxy + dx²−y² − (dxz + dyz)/2 − dz² is +0.01, with z along the axis of Vzz. These counts move charge from anions to cations, so they compare only between sites with like neighbours, and to about 0.03 electron. A positive imbalance makes Vzz more positive, but uneven p orbitals, which aren't counted, often outweigh it.", "At Ti1, Ti2, Ti3, Ti4, Ti5, Ti6 and Ti7, a coarser mesh of k-points may change the gradient by up to a quarter, or by 0.04 × 10²¹ V/m² where it is small.", "The gradients are those of the magnetic state, whose order, uneven filling of the orbitals or slight distortion can give a site a gradient or an asymmetry that the structure's symmetry forbids. Where it makes a site's atoms differ, the largest is given. Vzz runs from −2.08 to +1.85 at Nb2, from −1.19 to −0.59 at Ti4 and from −0.84 to +0.54 at Ti7. An NQR line leaves out the hyperfine field of that order, which would split it.", "Where the asymmetry is near 1, Vzz's sign and axis say little.", "The remaining notes are on the crystal's structure and ground state.", "The magnetic order is undecided, since the lowest states are too close to rank with confidence.", "In its magnetic order, a distortion strains the crystal by up to 0.4% and shifts atoms by up to 0.03 Å, which is averaged out in the structure that is given."]}, "run_times": {"this_property": ["r²SCAN single point with electric field gradients, 2 runs (16 atoms, spin-polarised): 1.9 min (320 k-points) and 4.3 min (700 k-points) on 16 vCPUs (AMD EPYC).", "r²SCAN single point (16 atoms, 320 k-points, spin-polarised): 2.8 min on 16 vCPUs (AMD EPYC).", "Together these used 2.4 vCPU-hours."]}}